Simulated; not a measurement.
{"formula": "Ba2VS3F2", "space_group": "Pnma", "property": "dielectric response", "method": {"name": "r²SCAN finite displacements for the vibrations and the Born charges, by forces and Berry phases, and HSE06 perturbation theory for the electronic permittivity, at 0 K, in its magnetic order", "program": "dft", "known_error": "In our tests of this method on magnetic insulators in which HSE06 gave a value, most of them with a U, the electronic permittivity was typically 5% from the measured one (12 crystals, whose mean errors reached 10%), and the static one typically 7% (15, many measured at room temperature, whose mean errors reached 21%)."}, "notes": ["Perturbation theory here doesn't take r²SCAN with spin, so the electronic permittivity is HSE06's, on the same structure.", "The indices and the reflectance, at normal incidence, hold well below the gap and above the vibrations, and the polarisability is by Clausius and Mossotti's relation. A single permittivity is a mean over directions, and the single index and the reflectance follow from the mean electronic permittivity. The principal indices are listed lowest first, and the birefringence is their spread.", "Tensors have x along a and y in the plane of a and b, and a Born tensor is that of the atom at its site's listed position, with a row for each direction of the field. An element's sites are numbered in the structure's order.", "The listed frequencies are harmonic, at Γ and transverse, with each degenerate set given once. Stability away from Γ wasn't calculated.", "The remaining notes are on the crystal's structure and ground state.", "r²SCAN can choose the wrong magnetic order, or give one to a crystal that really has none."], "caution": "Some of these results are doubtful; see the notes after them.", "structure": {"cell": {"a": 6.168, "b": 18.707, "c": 6.394}, "sites": [["Ba", "8d", 0.2489, 0.0784, 0.0027], ["V", "4c", 0.3369, 0.25, 0.4053], ["S", "4c", 0.2089, 0.25, 0.0739], ["S", "8d", 0.2494, 0.1446, 0.5198], ["F", "8d", -0.0002, 0.4999, 0.749]], "relaxed_in": "r²SCAN", "starting_structure": "a guess, made by putting other elements into another crystal's structure, and relaxing or resizing it with learned potentials"}, "values": {"static_permittivity": 10.0, "electronic_permittivity": 4.25, "ionic_permittivity": 5.79, "refractive_index": 2.06, "principal_refractive_indices": [2.005, 2.032, 2.144], "birefringence": 0.139, "reflectance_below_the_gap": 0.12, "electronic_polarisability_Å3_per_formula_unit": 22.9, "static_permittivity_tensor": [[8.83, 0, 0], [0, 12.5, 0], [0, 0, 8.84]], "electronic_permittivity_tensor": [[4.6, 0, 0], [0, 4.13, 0], [0, 0, 4.02]], "born_charges_e": [{"site": "Ba", "mean": 2.9, "tensor": [[2.61, -0.15, -0.08], [-0.04, 3.44, -0.05], [-0.03, 0.31, 2.64]]}, {"site": "V", "mean": 2.32, "tensor": [[2.33, 0, 0.63], [0, 2.72, 0], [-0.37, 0, 1.91]]}, {"site": "S1", "mean": -1.29, "tensor": [[-1.97, 0, -0.41], [0, -0.58, 0], [-0.32, 0, -1.31]]}, {"site": "S2", "mean": -1.72, "tensor": [[-1.42, -0.3, 0.04], [-0.41, -2.23, 0.56], [0.26, 1.13, -1.52]]}, {"site": "F", "mean": -1.69, "tensor": [[-1.37, 0.01, 0.01], [-0.01, -2.28, 0], [0.12, 0.01, -1.42]]}], "infrared_active_frequencies_cm-1": [38, 74, 78, 84, 86, 88, 98, 101, 125, 129, 131, 136, 149, 164, 167, 175, 185, 185, 187, 199, 199, 202, 210, 227, 248, 277, 305, 325, 329, 363, 387, 409, 440, 504], "permittivity_that_each_adds": [0.09, 0.0, 0.4, 0.22, 0.03, 0.26, 0.04, 1.31, 0.01, 0.03, 0.0, 0.12, 0.11, 0.0, 0.03, 0.38, 0.0, 0.09, 0.06, 0.0, 0.47, 0.56, 0.0, 0.14, 0.99, 0.02, 0.04, 0.0, 0.0, 0.12, 0.01, 0.15, 0.02, 0.09], "other_optical_frequencies_cm-1": [34, 55, 57, 65, 76, 77, 83, 84, 84, 84, 89, 89, 94, 95, 100, 102, 103, 114, 120, 127, 131, 138, 147, 150, 150, 156, 163, 167, 169, 171, 174, 184, 184, 189, 201, 206, 206, 208, 209, 210, 217, 219, 230, 233, 234, 246, 246, 271, 271, 277, 305, 325, 363, 386, 410, 439, 474, 475, 526], "highest_polar_longitudinal_frequency_cm-1": 527}, "ground_state": {"method": "r²SCAN", "program": "dft", "energy_above_hull_meV_per_atom": 0, "magnetic_order": "ferromagnetic", "kind_of_order_is_decided_in_this_method": false}, "notes_on_the_results": {"notes": ["Of the 5.79 that the ions add to the mean permittivity, 1.31 comes from the vibration at 101 cm⁻¹ (kinetic energy 65% S, 24% Ba and 11% V), 0.99 from that at 248 cm⁻¹ (77% F) and 0.56 from that at 202 cm⁻¹ (88% F and 10% Ba). The lowest vibration that adds 0.1 or more is at 78 cm⁻¹ (39% Ba, 30% S and 28% V), and adds 0.40. The polar vibrations' mean frequency, weighted by what each adds and taken over inverse squares, is 129 cm⁻¹. That leaves out those under 78 cm⁻¹, which together add only 0.09.", "The lowest optical vibration's kinetic energy is 80% Ba and 11% F, and the highest one's 50% V and 49% S.", "Where the gap without exact exchange is narrow or closed, as it is here, HSE06's electronic permittivity can be far off.", "The structure's symmetry forbids piezoelectricity.", "For comparison, the crystal was relaxed again and calculated wholly in PBEsol, with a U of 2.4 eV on V. Its volume there is 3.9% smaller. Its gap on the k-mesh is then 1.24 eV. That gives a mean electronic permittivity of 5.08 and a static one of 11.0, with the lowest vibration at 33 cm⁻¹. That relaxation, and any run in PBEsol with phonons or Berry phases, count in this record's times, but not in its values.", "The remaining notes are on the crystal's structure and ground state.", "The magnetic order is undecided, since the lowest states are too close to rank with confidence.", "Without a U, the gap in r²SCAN of a compound with moments on an open d shell can be several times too narrow."]}, "run_times": {"this_property": ["r²SCAN finite-difference Γ-point phonons with their ground state (32 atoms, 50 k-points, spin-polarised): 42 min on 16 vCPUs (Intel Xeon).", "r²SCAN single point with Berry-phase polarisation, 27 runs (32 atoms, 72 k-points, spin-polarised): 45 s to 3.3 min each on 16 vCPUs, summing to 57 min.", "HSE06 single point (32 atoms, 12 k-points, spin-polarised): 2.2 min on 16 vCPUs (Intel Xeon).", "HSE06 DFPT permittivity and Born charges with their ground state (32 atoms, 12 k-points, further k-points of its own for the field's response, spin-polarised): 6.7 min on 32 vCPUs (AMD EPYC).", "PBEsol+U single point, 2 runs (32 atoms, 12 k-points, spin-polarised): 28 to 35 s each on 4 vCPUs (AMD EPYC).", "PBEsol+U single point (32 atoms, 60 k-points, spin-polarised): 25 s on 16 vCPUs (AMD EPYC).", "PBEsol+U search for the lowest filling of the orbitals (32 atoms, 9 k-points, spin-polarised, light settings): 2.8 min on 4 vCPUs (AMD EPYC).", "PBEsol+U relaxation (32 atoms, 12 k-points, spin-polarised, 7 steps): 23 s on 16 vCPUs (AMD EPYC).", "PBEsol+U single point with band energies, 3 runs (32 atoms, 60 k-points, spin-polarised): from 30 s (bands at 10 k-points) to 50 s (bands at 50 k-points) on 16 vCPUs (AMD EPYC), summing to 2.0 min.", "PBEsol+U DFPT Γ-point phonons, permittivity and Born charges with their ground state (32 atoms, 32 k-points, further k-points of its own for the field's response, spin-polarised): 3.6 min on 16 vCPUs (AMD EPYC).", "Together these used 33 vCPU-hours."]}}